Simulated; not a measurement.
{"formula": "LiSbTeO6", "space_group": "P-31c", "property": "orbital make-up of the electronic states", "method": {"name": "r²SCAN, with Löwdin's projections of the states", "program": "our DFT code", "known_error": "In our tests on 61 crystals, our DFT code and VASP agreed within 0.05 eV on a centre and 1 point on a share nine times in ten, but another choice of orbitals often changes a share by 10 to 60% of itself, and typically moves a centre by 0.1 eV, or by 0.3 for an early metal's d and 0.7 for a metal's p."}, "notes": ["Our DFT code projects the states on free atoms' orbitals, made orthogonal by Löwdin's method, and our own script averages over energy, so counts and shares are approximate.", "A shell's centre is the mean energy of the middle 80% of its filled states, over all its element's atoms, and its marks are the means around their 10% and 90% points. Its count includes its share of the bonds, so a formally empty shell has one too.", "What a shell has below the lowest energy that is counted, as in the 2s bands of N, O and F, is left out, so its count can be short.", "Energies are from the valence-band top, and states are counted down to −12 eV, or −17 for Sb 5s and Te 5s. A shell may have gaps between its marks, so its centre is a mean and needn't be a level. Weight in a distant band can pull a mark far out, and the centre too.", "The shares of the highest filled and the lowest empty state are means over any states that are degenerate with them. Those within 0.3 eV can differ, since a flatter band nearby can outweigh that state.", "The rest of the states lies in shells that aren't named, such as most elements' outer s, or in no orbital, as between the atoms. Most metals' empty p shells aren't projected on, so their neighbours' counts and shares take in part of that weight.", "These states are calculated without spin–orbit coupling, which would split Sb 5p and Te 5p.", "The remaining notes are on the crystal's structure and ground state.", "The gap in r²SCAN is typically 20 to 30% too narrow, by our tests."], "values": {"filled_shells": {"Sb 5s": {"electrons_per_atom": 0.7, "centre_eV": -7.69, "lower_mark_eV": -10.0, "upper_mark_eV": -6.5}, "Sb 5p": {"electrons_per_atom": 1.1, "centre_eV": -4.28, "lower_mark_eV": -5.7, "upper_mark_eV": -2.5}, "Te 5s": {"electrons_per_atom": 0.7, "centre_eV": -9.34, "lower_mark_eV": -10.2, "upper_mark_eV": -7.4}, "Te 5p": {"electrons_per_atom": 1.3, "centre_eV": -4.98, "lower_mark_eV": -5.7, "upper_mark_eV": -3.3}, "O 2p": {"electrons_per_atom": 5.0, "centre_eV": -2.13, "lower_mark_eV": -5.7, "upper_mark_eV": -0.4}}, "shares_within_0.3_eV_of_the_valence_band_top_percent": {"O 2p": 98, "the rest": 2}, "shares_within_0.3_eV_of_the_conduction_band_bottom_percent": {"O 2p": 34, "Te 5s": 17, "Sb 5s": 15, "the rest": 35}, "shares_of_the_highest_filled_state_percent": {"O 2p": 99, "the rest": 1}, "shares_of_the_lowest_empty_state_percent": {"O 2p": 31, "Te 5s": 16, "Sb 5s": 15, "the rest": 38}}, "structure": {"cell": {"a": 5.179, "c": 9.464}, "sites": [["Li", "2b", 0, 0, 0], ["Sb", "2c", "1/3", "2/3", 0.25], ["Te", "2d", "2/3", "1/3", 0.25], ["O", "12i", 0.0086, 0.3693, 0.637]], "relaxed_in": "r²SCAN", "starting_structure": "a calculated one from the Alexandria database"}, "ground_state": {"method": "r²SCAN", "program": "our DFT code", "energy_above_hull_meV_per_atom": 0, "magnetic_order": "none"}, "run_times": {"this_property": ["Our DFT code, r²SCAN single point with density of states (18 atoms, 108 k-points, 1,014-point k-mesh for the density of states): 24 s on 16 vCPUs (Intel Xeon)."]}}